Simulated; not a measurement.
{"formula": "V4O7", "space_group": "P-1", "property": "sound speeds, the Debye temperature, and rough estimates of the thermal conductivity", "method": {"name": "Christoffel's equation for sound, starting from the crystal as relaxed in RPBE", "program": "dft", "run_in": "RPBE", "by_quantity": ["Debye temperature, longitudinal speed of sound, transverse speed of sound: RPBE, from the elastic constants"], "in_general": "The elastic constants, from strained cells in the ground state's own method, give the speeds and the Debye temperature. Cahill's model gives the conductivity of a glass, and Slack's formula a rough one for the crystal, with no scattering calculated and the anharmonicity guessed from Poisson's ratio. In our test on 51 measured crystals, with r²SCAN's elastic constants, Slack's was typically off by a factor of 2.6, either way. The ground state's own program gives the stresses. Our own scripts fit the elastic constants to them, and apply the published formulas.", "caveats": ["The ground state's runs didn't search the filling of the open d or f shell, so a state of lower energy, perhaps with a gap, may have been missed."]}, "structure": {"cell": {"a": 5.598, "b": 6.871, "c": 7.114, "alpha": 64.25, "beta": 70.44, "gamma": 75.01}, "sites": [["V", "2i", 0.1816, 0.1031, 0.2587], ["V", "2i", 0.187, 0.0935, 0.7613], ["V", "2i", 0.2822, 0.6283, 0.5857], ["V", "2i", 0.2896, 0.6275, 0.0816], ["O", "2i", 0.0268, 0.1699, 0.0199], ["O", "2i", 0.0832, 0.3882, 0.2544], ["O", "2i", 0.1686, 0.7735, 0.298], ["O", "2i", 0.2041, 0.9474, 0.5646], ["O", "2i", 0.3534, 0.3334, 0.5939], ["O", "2i", 0.4032, 0.5334, 0.8388], ["O", "2i", 0.4732, 0.8986, 0.8585]], "relaxed_in": "RPBE", "starting_structure": "a measured one from the Crystallography Open Database"}, "values": {"longitudinal_sound_speed_of_a_polycrystal_in_km/s": 8.03, "shear_sound_speed_of_a_polycrystal_in_km/s": 4.24, "Debye_mean_of_the_sound_speeds_in_km/s": 4.72, "highest_sound_speed_in_any_direction_in_km/s": 8.44, "lowest_sound_speed_in_any_direction_in_km/s": 3.65, "acoustic_impedance_of_a_polycrystal_in_MRayl": 36.6, "Debye_temperature_from_the_elastic_constants_in_K": 643, "least_lattice_thermal_conductivity_at_300_K_by_Cahill's_model_in_W/(m_K)": 1.43, "lattice_thermal_conductivity_at_300_K_by_Slack's_formula_in_W/(m_K)": null}, "notes_on_the_results": {"notes": ["Sound, from the elastic constants by the DFT code's RPBE: in a polycrystal 8.03 km/s lengthwise and 4.24 in shear, from a bulk modulus of 184 GPa, a shear modulus of 81.8 GPa and a density of 4.56 g/cm³. Its acoustic impedance is 36.6 MRayl.", "The three waves' speeds in km/s are 7.80, 4.63 and 4.21 along a; 7.83, 4.52 and 4.11 along b; 8.07, 4.24 and 3.77 along c. Over all directions they range from 3.65 to 8.44.", "Debye temperature: 643 K, from a mean speed of 4.72 km/s, which is over the single crystal's directions and weights the slowest waves most.", "Cahill's model gives 1.43 W/(m K) at 300 K for the conductivity that its lattice would have as a glass, which is roughly the least that it could have.", "In RPBE it is a metal, whose electrons carry and scatter heat, so Slack's estimate is left out."]}, "run_times": {"this_calculation": ["RPBE relaxation in a fixed cell for the elastic constants, 13 runs (22 atoms, 504 k-points, spin-polarised): from 4.0 min to 17 min (both of those: 7 steps) on 16 vCPUs, summing to 1.7 h."]}}